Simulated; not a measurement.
{"material": "amorphous SiO₂/largely crystalline HfO₂ with an oxide layer of 75% Nb and 25% Ac", "family": "dipole layers between amorphous silica and largely crystalline hafnia", "design": {"dopant": "Ac", "codopant": "Nb", "share": 75}, "added_cations_1e14_per_cm2": {"Ac": 1.81, "Nb": 5.44}, "method": "Learned potentials made this structure. NEP89 quenched the two films, and PET-MAD relaxed them, and then, with every mass set to 25 u, melted the middle of the stack at 5000 K, held it at 3200 K for 4.5 ps, cooled it to 1400 K in 9 ps and then to 100 K, and relaxed it. r²SCAN at 500 eV (PAW, Γ point, dipole correction) then relaxed it for up to 12 steps, towards 0.12 eV/Å. Atoms tagged 0 stayed where the potentials put them, and those tagged 2 moved as one body. The undoped stacks' and crystalline oxides' values were calculated beforehand in the DFT code, with the same PAW files. A threshold shift is the vacuum step of a blank, which is the same stack with a layer of HfO₂, less this stack's.", "check_against_measurements": "This method missed its check: for six elements, differences between mean shifts were 0.32 V off, where 0.25 was allowed and predicting no change gives 0.44. That supports a large change's direction, and not its size. The other quantities are unchecked. No measured shift was compared for Ac. No measured shift was compared for Nb.", "limits": "There is no silicon channel, gate metal or fixed charge, and the layer was put at the interface by hand. The potentials have no explicit long-range electrostatics. PET-MAD's energies favour large dipoles more than r²SCAN's do, so it probably exaggerates differences between layers. The slab's free faces can set its gap. The melt's height is fixed by an assumed volume for each oxide, which the added thickness mostly repeats.", "note": "This is one small glass. Its step scatters from glass to glass by 0.6 to 1.2 V, depending on the layer, so only the mean of many is a prediction. A state's shares are as the DFT code divides it among the atoms, and another division would give other shares.", "zero_of_the_shifts": "The blank only adds HfO₂ to HfO₂, which should shift nothing, yet its vacuum step lies 0.26 ± 0.05 V from that of the stack with no layer, for an unknown cause. So the zero of these shifts is unsure by about that much, and those from the blank were mostly more negative than the measured ones. This layer's mean shift is negative from the blank and positive from the stack with no layer, so the calculation doesn't show which way it moves a threshold.", "threshold_shift_of_all_cells_V": {"mean": -0.181, "standard_error": 0.074, "cells": 128, "mean_from_the_stack_with_no_layer": 0.084}, "r2SCAN": {"vacuum_step_hafnia_less_silica_eV": -0.242, "slab_gap_eV": 3.084, "highest_filled_state_shares": {"O": 0.95, "Si": 0.0, "Hf": 0.05, "Nb": 0.0, "Ac": 0.0}, "lowest_empty_state_shares": {"O": 0.32, "Si": 0.0, "Hf": 0.06, "Nb": 0.61, "Ac": 0.0}, "threshold_shift_V": -1.351, "largest_force_left_eV_per_angstrom": 0.087, "dopants": {"Ac": {"effective_coordination_number": 6.71, "oxygen_bond_angstrom": 2.597, "share_of_its_oxygens_on_Si": 0.15, "share_of_its_oxygens_on_Hf": 0.54}, "Nb": {"effective_coordination_number": 4.55, "oxygen_bond_angstrom": 1.899, "share_of_its_oxygens_on_Si": 0.08, "share_of_its_oxygens_on_Hf": 0.69}}, "Si_O_Si_bridges": 46, "oxygens_on_one_Si": 4, "O_O_bonds": 0}, "structure_from_the_learned_potentials": {"cell_angstrom": [10.5, 10.5, 30.0], "elements": "O O O Si O O Si O O Si Si Si O O Si Si O Si O Si O Si Si Si O O Si O Si O O O Si Si O O Si O O Si O O Si O O O O O O O O O O Si O Si Si O O Si O O O O O O O O Si O O O O O O O Hf Hf Hf Hf Hf Hf O Hf O Hf O O O O Hf O Hf O O O Hf O O Hf O O O O O O Hf Hf O O O O Hf Hf O O O O O O O O O O Hf O O O O O Hf Hf Hf Hf O Hf O Hf O O O O O Hf Nb O O O Nb Nb O O O O Nb O O O O O O O O Nb O O Ac O Nb Ac", "tags": "10010000100000111011110111110010001010000100001011110011000110000111010121122221211111121222112222112211111121212121211121222121221122221212122111111111111111111111111111", "positions_angstrom": [[1.354, 10.204, 12.806], [1.394, 6.51, 7.556], [8.62, 4.161, 5.299], [0.592, 6.296, 11.074], [8.257, 10.079, 8.839], [5.277, 7.773, 5.771], [3.845, 8.242, 6.339], [9.301, 0.424, 6.737], [5.008, 8.35, 10.282], [4.896, 7.31, 9.049], [1.675, 0.043, 8.925], [8.517, 4.153, 8.427], [9.757, 8.275, 7.47], [2.667, 0.768, 7.888], [8.425, 10.091, 10.501], [6.993, 2.292, 11.181], [5.671, 2.334, 12.135], [6.628, 7.547, 6.625], [4.42, 5.879, 9.697], [2.669, 0.039, 11.948], [4.037, 2.162, 10.038], [7.521, 7.706, 12.468], [4.367, 3.67, 6.342], [4.624, 8.172, 11.851], [9.914, 0.023, 11.037], [10.025, 5.173, 11.546], [8.447, 4.937, 11.31], [0.886, 7.145, 12.453], [2.022, 5.938, 6.174], [6.277, 7.185, 8.192], [8.059, 8.679, 11.256], [3.202, 4.806, 6.207], [3.911, 0.792, 6.877], [8.727, 9.536, 7.388], [6.508, 2.663, 9.668], [3.847, 7.892, 7.943], [10.408, 0.494, 12.528], [3.892, 2.138, 5.919], [4.679, 3.568, 7.931], [0.535, 7.675, 8.277], [0.061, 2.708, 6.468], [7.998, 3.43, 11.748], [7.195, 4.681, 5.969], [7.486, 8.92, 6.557], [1.434, 8.998, 8.521], [0.747, 5.16, 5.457], [9.308, 10.359, 13.568], [3.81, 9.864, 6.096], [0.102, 7.155, 9.785], [7.487, 0.766, 11.124], [5.949, 8.076, 12.734], [3.19, 1.562, 12.413], [7.202, 4.192, 7.507], [10.064, 4.243, 6.119], [7.609, 6.148, 11.972], [3.509, 5.558, 11.007], [5.148, 2.332, 8.86], [7.341, 6.294, 5.908], [0.371, 0.977, 8.723], [4.18, 2.58, 11.582], [2.313, 0.058, 10.398], [2.702, 7.331, 5.584], [9.688, 4.899, 7.57], [8.979, 2.593, 8.544], [5.714, 4.137, 5.491], [1.952, 5.533, 10.629], [3.8, 4.145, 11.776], [8.208, 5.004, 9.728], [9.943, 1.676, 7.592], [3.777, 6.792, 12.03], [5.21, 1.019, 7.873], [3.791, 9.461, 12.341], [9.944, 0.928, 24.701], [6.81, 8.731, 18.28], [8.534, 10.181, 19.012], [1.195, 3.322, 22.685], [2.948, 4.739, 23.166], [1.195, 2.076, 24.273], [8.201, 7.321, 24.276], [7.783, 8.505, 20.288], [6.447, 4.74, 23.166], [4.762, 0.199, 20.15], [3.009, 9.861, 21.073], [5.2, 7.5, 18.626], [3.126, 6.947, 14.8], [7.16, 0.127, 17.468], [0.151, 5.616, 17.875], [8.206, 8.57, 22.694], [6.477, 4.587, 21.048], [1.197, 5.849, 22.886], [9.948, 9.985, 23.179], [1.199, 8.571, 22.693], [1.712, 2.644, 20.768], [1.25, 0.894, 19.494], [9.951, 8.617, 24.655], [2.946, 8.619, 24.649], [8.196, 2.074, 24.271], [2.945, 3.372, 24.641], [8.199, 6.657, 16.972], [4.321, 5.942, 16.198], [9.946, 3.37, 24.646], [4.696, 0.601, 22.882], [10.086, 9.715, 20.989], [5.438, 0.878, 18.189], [6.428, 9.925, 20.974], [2.91, 4.299, 21.04], [7.124, 7.882, 15.715], [0.413, 5.721, 19.932], [4.698, 5.853, 22.878], [8.085, 4.507, 18.72], [6.444, 3.37, 24.637], [0.879, 3.761, 19.354], [2.945, 9.987, 23.175], [1.445, 8.868, 20.422], [2.951, 6.176, 24.694], [4.078, 9.194, 18.906], [8.199, 0.597, 22.887], [9.671, 4.745, 21.093], [8.971, 8.962, 16.49], [1.811, 6.98, 20.414], [2.946, 0.931, 24.697], [3.812, 3.934, 15.901], [1.194, 0.599, 22.888], [4.694, 3.327, 22.682], [6.446, 9.988, 23.174], [3.588, 1.814, 20.637], [6.448, 6.177, 24.693], [5.188, 7.863, 16.41], [8.202, 3.322, 22.685], [8.199, 5.85, 22.882], [8.042, 3.393, 20.506], [4.818, 3.517, 20.557], [4.695, 2.077, 24.267], [4.7, 7.323, 24.272], [9.947, 6.175, 24.698], [9.948, 4.736, 23.17], [6.336, 7.24, 20.25], [1.198, 7.322, 24.277], [4.1, 3.335, 18.624], [6.449, 8.619, 24.646], [0.835, 2.809, 16.763], [4.698, 8.575, 22.69], [6.444, 0.93, 24.695], [10.009, 7.535, 17.563], [7.247, 4.838, 16.986], [0.615, 7.574, 15.721], [6.38, 3.064, 16.702], [6.723, 9.878, 15.736], [9.935, 0.787, 19.766], [1.366, 6.652, 14.275], [8.674, 1.178, 16.368], [6.369, 2.166, 20.326], [0.966, 8.806, 18.358], [3.503, 1.222, 16.239], [10.063, 3.655, 17.659], [6.328, 5.768, 15.466], [9.503, 7.319, 19.586], [5.639, 5.565, 17.921], [1.163, 4.902, 14.442], [3.358, 6.812, 17.689], [9.872, 2.029, 21.104], [0.853, 0.18, 15.662], [0.22, 1.988, 12.962], [4.574, 2.553, 17.054], [8.926, 4.121, 16.244], [8.116, 7.806, 13.956], [2.836, 9.219, 16.748], [9.11, 2.276, 18.723], [9.572, 10.413, 15.434], [1.854, 2.487, 14.662]]}, "structure_after_r2SCAN": {"cell_angstrom": [10.5, 10.5, 30.0], "elements": "O O O Si O O Si O O Si Si Si O O Si Si O Si O Si O Si Si Si O O Si O Si O O O Si Si O O Si O O Si O O Si O O O O O O O O O O Si O Si Si O O Si O O O O O O O O Si O O O O O O O Hf Hf Hf Hf Hf Hf O Hf O Hf O O O O Hf O Hf O O O Hf O O Hf O O O O O O Hf Hf O O O O Hf Hf O O O O O O O O O O Hf O O O O O Hf Hf Hf Hf O Hf O Hf O O O O O Hf Nb O O O Nb Nb O O O O Nb O O O O O O O O Nb O O Ac O Nb Ac", "tags": "10010000100000111011110111110010001010000100001011110011000110000111010121122221211111121222112222112211111121212121211121222121221122221212122111111111111111111111111111", "positions_angstrom": [[1.277, 10.257, 12.805], [1.394, 6.51, 7.556], [8.62, 4.161, 5.299], [0.548, 6.346, 11.052], [8.257, 10.079, 8.839], [5.277, 7.773, 5.771], [3.845, 8.242, 6.339], [9.301, 0.424, 6.737], [4.98, 8.351, 10.284], [4.896, 7.31, 9.049], [1.675, 0.043, 8.925], [8.517, 4.153, 8.427], [9.757, 8.275, 7.47], [2.667, 0.768, 7.888], [8.41, 10.099, 10.485], [6.981, 2.314, 11.185], [5.65, 2.327, 12.121], [6.628, 7.547, 6.625], [4.389, 5.884, 9.682], [2.609, 0.064, 11.961], [4.031, 2.149, 10.021], [7.488, 7.755, 12.433], [4.367, 3.67, 6.342], [4.584, 8.188, 11.858], [9.921, -0.034, 10.963], [9.987, 5.238, 11.571], [8.416, 4.974, 11.32], [0.799, 7.356, 12.3], [2.022, 5.938, 6.174], [6.277, 7.185, 8.192], [7.99, 8.689, 11.185], [3.202, 4.806, 6.207], [3.911, 0.792, 6.877], [8.727, 9.536, 7.388], [6.501, 2.685, 9.665], [3.847, 7.892, 7.943], [10.377, 0.6, 12.407], [3.892, 2.138, 5.919], [4.679, 3.568, 7.931], [0.535, 7.675, 8.277], [0.061, 2.708, 6.468], [7.958, 3.473, 11.759], [7.195, 4.681, 5.969], [7.486, 8.92, 6.557], [1.434, 8.998, 8.521], [0.747, 5.16, 5.457], [9.17, 10.674, 13.422], [3.81, 9.864, 6.096], [0.041, 7.124, 9.727], [7.502, 0.801, 11.096], [5.917, 8.134, 12.739], [3.168, 1.571, 12.402], [7.202, 4.192, 7.507], [10.064, 4.243, 6.119], [7.556, 6.187, 11.955], [3.481, 5.566, 11.0], [5.148, 2.332, 8.86], [7.341, 6.294, 5.908], [0.371, 0.977, 8.723], [4.16, 2.57, 11.568], [2.294, 0.066, 10.399], [2.702, 7.331, 5.584], [9.688, 4.899, 7.57], [8.979, 2.593, 8.544], [5.714, 4.137, 5.491], [1.916, 5.572, 10.65], [3.772, 4.139, 11.738], [8.21, 5.005, 9.726], [9.943, 1.676, 7.592], [3.782, 6.782, 12.031], [5.21, 1.019, 7.873], [3.719, 9.46, 12.334], [9.684, 1.28, 24.486], [6.633, 9.074, 18.064], [8.283, 10.565, 18.839], [0.935, 3.673, 22.47], [2.687, 5.09, 22.951], [0.935, 2.428, 24.058], [7.94, 7.672, 24.061], [7.586, 8.875, 20.109], [6.187, 5.091, 22.95], [4.524, 0.556, 19.96], [2.744, 10.211, 20.854], [5.025, 7.86, 18.435], [2.971, 7.365, 14.632], [6.946, 0.483, 17.287], [-0.058, 5.928, 17.712], [7.946, 8.922, 22.478], [6.215, 4.934, 20.823], [0.936, 6.201, 22.671], [9.687, 10.336, 22.964], [0.938, 8.922, 22.478], [1.452, 2.954, 20.576], [1.008, 1.247, 19.271], [9.69, 8.969, 24.44], [2.686, 8.97, 24.434], [7.936, 2.425, 24.056], [2.684, 3.723, 24.426], [8.008, 6.989, 16.827], [4.15, 6.301, 16.01], [9.685, 3.721, 24.431], [4.435, 0.952, 22.667], [9.817, 10.059, 20.793], [5.202, 1.211, 17.968], [6.187, 10.27, 20.767], [2.632, 4.643, 20.823], [6.972, 8.203, 15.561], [0.23, 6.026, 19.76], [4.438, 6.205, 22.663], [7.854, 4.854, 18.525], [6.184, 3.722, 24.422], [0.636, 4.064, 19.152], [2.684, 10.339, 22.96], [1.189, 9.18, 20.238], [2.691, 6.528, 24.479], [3.9, 9.536, 18.721], [7.938, 0.948, 22.672], [9.43, 5.075, 20.879], [8.815, 9.284, 16.366], [1.617, 7.311, 20.215], [2.686, 1.282, 24.482], [3.663, 4.288, 15.676], [0.934, 0.95, 22.673], [4.433, 3.678, 22.467], [6.186, 10.339, 22.959], [3.331, 2.162, 20.427], [6.188, 6.528, 24.478], [5.029, 8.224, 16.234], [7.942, 3.673, 22.47], [7.938, 6.201, 22.667], [7.777, 3.746, 20.31], [4.551, 3.867, 20.34], [4.434, 2.428, 24.052], [4.439, 7.674, 24.057], [9.687, 6.526, 24.483], [9.688, 5.088, 22.955], [6.17, 7.591, 20.054], [0.938, 7.673, 24.062], [3.867, 3.682, 18.4], [6.189, 8.97, 24.431], [0.587, 3.121, 16.567], [4.437, 8.927, 22.475], [6.184, 1.282, 24.48], [9.836, 7.852, 17.418], [7.051, 5.178, 16.794], [0.454, 7.917, 15.606], [6.2, 3.391, 16.52], [6.678, 10.222, 15.505], [9.703, 1.136, 19.587], [1.215, 7.007, 14.167], [8.504, 1.55, 16.249], [6.089, 2.504, 20.139], [0.756, 9.156, 18.192], [3.316, 1.586, 15.997], [9.831, 3.964, 17.48], [6.146, 6.119, 15.273], [9.343, 7.667, 19.441], [5.44, 5.917, 17.72], [1.065, 5.259, 14.359], [3.177, 7.167, 17.488], [9.686, 2.359, 20.946], [0.626, 0.528, 15.495], [0.263, 2.121, 12.604], [4.382, 2.9, 16.841], [8.726, 4.492, 16.051], [8.133, 7.962, 13.879], [2.635, 9.555, 16.566], [8.836, 2.636, 18.592], [9.348, 10.749, 15.307], [1.693, 2.822, 14.465]]}, "run_times": ["melt and quench of 2 cells with the learned potential PET-MAD, 64 runs (170 atoms): 3,037 to 6,193 s each on 4 vCPUs (AMD EPYC, Intel Xeon).", "r²SCAN relaxation, 128 runs (170 atoms): 350 to 2,711 s each on 16 vCPUs (AMD EPYC, Intel Xeon).", "HSE06 single point, 4 runs (170 atoms): 1,071 to 3,193 s each on 16 vCPUs (AMD EPYC, Intel Xeon)."]}